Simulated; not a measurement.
{"material": "amorphous Ge₂₈As₂₁S₅₁", "family": "chalcogenide glasses", "design": {"Ge": 28, "As": 21, "Sb": 0, "Si": 0, "Ga": 0, "chalcogens": {"S": 100}}, "nominal_atomic_percent": {"Ge": 28, "As": 21, "S": 51.0}, "method": "A learned potential (a NEP fitted to r²SCAN-D3) cooled 16 melts of about 400 atoms from 1400 K at 0.5 K/ps in LAMMPS. The melts were cooled under 0.1 GPa, which was then released. The densities and neighbours are the potential's, at 300 K, over the 16 that stayed amorphous. The mean coordination counts an atom's neighbours, which lie within 1.18 times the sum of the covalent radii. The neighbours are counted in the same way. The rest are means over small cells, which the potential quenched faster. r²SCAN-D3 in the DFT code relaxed the atoms without spin, in a cell whose volume the potential had set, and HSE06 was run on the result. A gap lies between a cell's highest filled and lowest empty levels at Γ. The gap without tail states leaves about four orbitals per hundred atoms out of each band. The formation energy is from the elements' crystals, with no correction. The quench is many orders of magnitude faster than any real melt's, and the glass has no hydrogen or pores, so a deposited film may be denser or lighter. This composition may crystallise or unmix when it is really melted. In tests r²SCAN-D3 lowered the potential's resting cells by 20 to 75 meV/atom, so the potential's structures are approximate.", "check_against_measurements": {"summary": "This method's density was compared with 44 bulk chalcogenide glasses. It was 5% low on average and 12% low at worst, and a change between any two was off by 4.4% (root mean square). Between like glasses of one series it did no better than keeping the volume of an atom constant. The error follows the composition, for a reason that is unchecked. Ge–As–Se glasses with at most 25% Ge and at least 60% Se were 6 to 10% too light and GeS₂ 12%, while selenides with 33 to 40% Ge were within 2%, glasses with Ga within about 3%, and tellurides 0 to 5% too light. The number density is the same quantity over the known mean mass, so it has the same errors. No deposited film was compared, and nor was any gap, formation energy or coordination number.", "properties": {"density": {"bar": "met", "least_change_taken_as_resolved": "13%"}, "number density": {"bar": "met", "least_change_taken_as_resolved": "13%"}}}, "density_g_per_cm3": {"mean": 3.245, "standard_error": 0.014}, "atoms_per_nm3": {"mean": 37.275, "standard_error": 0.158}, "mean_coordination": {"mean": 2.751, "standard_error": 0.003}, "formation_energy_ev_per_atom": {"mean": -0.162, "standard_error": 0.003}, "r2scan_gap_ev": {"mean": 0.931, "standard_error": 0.099}, "r2scan_gap_without_tail_states_ev": {"mean": 1.836, "standard_error": 0.019}, "hse06_gap_ev": {"mean": 1.343, "standard_error": 0.119}, "hse06_gap_without_tail_states_ev": {"mean": 2.356, "standard_error": 0.016}, "each_glass_density_g_per_cm3": [3.209, 3.189, 3.104, 3.28, 3.315, 3.272, 3.289, 3.245, 3.232, 3.241, 3.311, 3.268, 3.303, 3.249, 3.221, 3.187], "neighbours": {"As": {"As": {"number": 1.577, "distance_angstrom": 2.513}, "Ge": {"number": 0.652, "distance_angstrom": 2.492}, "S": {"number": 0.788, "distance_angstrom": 2.273}}, "Ge": {"As": {"number": 0.489, "distance_angstrom": 2.492}, "Ge": {"number": 0.22, "distance_angstrom": 2.539}, "S": {"number": 3.131, "distance_angstrom": 2.266}}, "S": {"As": {"number": 0.324, "distance_angstrom": 2.273}, "Ge": {"number": 1.719, "distance_angstrom": 2.266}}}, "small_cells": {"asked": 6, "relaxed": 6, "with_hse06": 6, "whose_relaxation_ended_early": 0, "with_crystalline_order": 0}, "run_times": ["a learned potential's quench at 0.5 K/ps in LAMMPS, 4 melts to a run, 4 runs (400 atoms): 6,341 to 6,609 s each on 4 vCPUs (AMD EPYC).", "a learned potential's quench of 6 small cells in LAMMPS (78 atoms): 265 s on 4 vCPUs (AMD EPYC).", "r²SCAN-D3 relaxation, 6 runs (78 to 83 atoms): 55 to 369 s each on 16 vCPUs (AMD EPYC, Intel Xeon).", "r²SCAN-D3 single point, 6 runs (78 to 83 atoms): 7 to 55 s each on 16 vCPUs (AMD EPYC, Intel Xeon).", "HSE06 single point, 6 runs (78 to 83 atoms): 19 to 87 s each on 16 vCPUs (AMD EPYC, Intel Xeon)."]}